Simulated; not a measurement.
{"formula": "HfCoRu2B", "space_group": "P4/mmm", "property": "electric field gradients and quadrupole couplings", "method": {"name": "r²SCAN", "program": "dft", "known_error": "In our tests on 74 crystals, none a known magnet or with a U, 83 quadrupole couplings lay typically 10% from the measured ones, but small ones can be far off, and in four salts with nearly degenerate d orbitals Fe's Mössbauer splittings were mostly 1.6 to 3 times too large."}, "notes": ["The gradients are for atoms at rest. Vzz is the tensor's principal value of largest size. A coupling is the size of eQVzz/h, for the isotope's tabulated quadrupole moment Q (Stone, IAEA, INDC(NDS)-0833, 2021).", "Spin–orbit coupling is left out, which can move the gradients at and beside Hf. In our tests it moved some heavy elements' by next to nothing, and Bi's in Bi₂Se₃ by over half.", "The gradients are those of the magnetic state, whose order, uneven filling of the orbitals or slight distortion can give a site a gradient or an asymmetry that the structure's symmetry forbids. Where it makes a site's atoms differ, the largest is given. An NQR line leaves out the hyperfine field of that order, which would split it.", "The remaining notes are on the crystal's structure and ground state.", "r²SCAN puts the magnetic metals Cr, Fe and Co too low in energy beside many of their compounds, so one that has been made can seem unstable, most of all where that element is among its competing phases."], "caution": "Some of these results are doubtful; see the notes after them.", "structure": {"cell": {"a": 4.114, "c": 3.846}, "sites": [["Hf", "1a", 0, 0, 0], ["Co", "1c", 0.5, 0.5, 0], ["Ru", "2e", 0, 0.5, 0.5], ["B", "1d", 0.5, 0.5, 0.5]], "relaxed_in": "r²SCAN", "starting_structure": "a calculated one from the Alexandria database"}, "values": {"sites": {"Hf": {"Vzz_1e21_V_per_m2": -6.7, "asymmetry": 0.0, "isotope": "177Hf", "quadrupole_coupling_size_MHz": 546, "highest_NQR_line_MHz": 117}, "Co": {"Vzz_1e21_V_per_m2": -4.27, "asymmetry": 0.0, "isotope": "59Co", "quadrupole_coupling_size_MHz": 43.4, "highest_NQR_line_MHz": 9.3}, "Ru": {"Vzz_1e21_V_per_m2": -8.22, "asymmetry": 0.96, "isotope": "101Ru", "quadrupole_coupling_size_MHz": 91.4, "highest_NQR_line_MHz": 24.3}, "B": {"Vzz_1e21_V_per_m2": 0.07, "asymmetry": 0.0, "Vzz_axis": "along c (towards a neighbouring Co)", "isotope": "11B", "quadrupole_coupling_size_MHz": 0.072, "highest_NQR_line_MHz": 0.036}}}, "ground_state": {"method": "r²SCAN", "program": "dft", "energy_above_hull_meV_per_atom": 55, "magnetic_order": "antiferromagnetic"}, "notes_on_the_results": {"notes": ["By Löwdin's projections, B's p orbital along the axis of Vzz holds 0.92 electrons, and the two across it 0.92 each on average. These counts move charge from anions to cations, so they compare only between sites with like neighbours, and to about 0.03 electron. In our tests an imbalance of under 0.2 electron followed the gradient poorly.", "At Hf, Co and Ru, a coarser mesh of k-points may change the gradient by up to a quarter, or by 0.04 × 10²¹ V/m² where it is small.", "Where the asymmetry is near 1, Vzz's sign and axis say little.", "The remaining notes are on the crystal's structure and ground state.", "Only some starts reach its moments, and DFT often gives such a metal moments that the real one lacks, so this one's may not be real."]}, "run_times": {"this_property": ["r²SCAN single point with electric field gradients, 2 runs (10 atoms, spin-polarised): 44 s (1,408 k-points) and 1.8 min (2,940 k-points) on 16 vCPUs (AMD EPYC).", "r²SCAN single point (10 atoms, 648 k-points, spin-polarised): 89 s on 4 vCPUs (AMD EPYC).", "Together these used 46 vCPU-minutes."]}}